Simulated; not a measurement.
{"formula": "Cs2Cr(NO3)5", "space_group": "P3_221", "property": "orbital make-up of the electronic states", "method": {"name": "r²SCAN+U (U = 1 eV on Cr), with Löwdin's projections of the states", "program": "our DFT code", "known_error": "In our tests on eleven compounds of Cr to Ni, VASP's U, which acts on other orbitals than our DFT code's, gave the d states 1 to 9 points more of the valence edge, in one made the lowest empty state another band's, and moved the d states' centre up by up to 0.4 eV and the anion's p down by up to 0.6 in the five where those were compared, while another choice of orbitals often changes a share by 10 to 60% of itself."}, "notes": ["Our DFT code projects the states on free atoms' orbitals, made orthogonal by Löwdin's method, and our own script averages over energy, so counts and shares are approximate.", "A shell's centre is the mean energy of the middle 80% of its filled states, over all its element's atoms, and its marks are the means around their 10% and 90% points. Its count includes its share of the bonds, so a formally empty shell has one too.", "What a shell has below the lowest energy that is counted, as in the 2s bands of N, O and F, is left out, so its count can be short.", "Energies are from the valence-band top, and states are counted down to −12 eV, or −17 for Cs 5p. A shell may have gaps between its marks, so its centre is a mean and needn't be a level. Weight in a distant band can pull a mark far out, and the centre too.", "The U lowers the filled states of the shell that it acts on and raises the empty ones, so these figures depend on its size.", "The shares of the highest filled and the lowest empty state are means over any states that are degenerate with them. Those within 0.3 eV can differ, since a flatter band nearby can outweigh that state.", "The rest of the states lies in shells that aren't named, such as most elements' outer s, or in no orbital, as between the atoms. Most metals' empty p shells aren't projected on, so their neighbours' counts and shares take in part of that weight.", "The empty d shell of Cs isn't projected on, so the other atoms' shares take in part of that weight.", "These states are calculated without spin–orbit coupling, which would split Cs 5p.", "The remaining notes are on the crystal's structure and ground state.", "In our tests on oxides, the gap in r²SCAN with a U missed measured ones by 0.5 eV on average, and was about as often too wide as too narrow.", "r²SCAN+U can choose the wrong magnetic order, or give one to a crystal that really has none."], "caution": "The crystal's structure or ground state is in some doubt; see the notes after the results.", "structure": {"cell": {"a": 11.135, "c": 10.034}, "sites": [["Cs", "3a", 0.2961, 0, "2/3"], ["Cs", "3b", 0.4625, 0, "1/6"], ["Cr", "3a", 0.6914, 0, "2/3"], ["N", "3a", 0.9114, 0, "2/3"], ["N", "6c", 0.0923, 0.7482, 0.057], ["N", "6c", 0.244, 0.6846, 0.4222], ["O", "3a", 0.0192, 0, "2/3"], ["O", "6c", 0.0313, 0.7019, 0.6349], ["O", "6c", 0.0886, 0.8921, 0.3976], ["O", "6c", 0.1101, 0.61, 0.4003], ["O", "6c", 0.1319, 0.771, 0.1821], ["O", "6c", 0.1881, 0.4865, 0.0906], ["O", "6c", 0.1829, 0.8063, 0.9729], ["O", "6c", 0.3053, 0.6208, 0.4399]], "relaxed_in": "r²SCAN+U (U = 1 eV on Cr)", "starting_structure": "a measured one from the Crystallography Open Database"}, "values": {"filled_shells": {"Cs 5p": {"electrons_per_atom": 6.0, "centre_eV": -5.47, "lower_mark_eV": -5.9, "upper_mark_eV": -5.1}, "Cr 3d": {"electrons_per_atom": 4.1, "centre_eV": -1.8, "lower_mark_eV": -6.0, "upper_mark_eV": -0.2}, "N 2p": {"electrons_per_atom": 1.8, "centre_eV": -7.72, "lower_mark_eV": -8.6, "upper_mark_eV": -6.9}, "O 2p": {"electrons_per_atom": 4.5, "centre_eV": -3.17, "lower_mark_eV": -8.3, "upper_mark_eV": -0.5}}, "shares_within_0.3_eV_of_the_valence_band_top_percent": {"O 2p": 91, "Cr 3d": 7, "the rest": 1}, "shares_within_0.3_eV_of_the_conduction_band_bottom_percent": {"O 2p": 50, "N 2p": 35, "Cr 3d": 11, "the rest": 3}, "shares_of_the_highest_filled_state_percent": {"O 2p": 87, "Cr 3d": 11, "the rest": 1}, "shares_of_the_lowest_empty_state_percent": {"O 2p": 49, "N 2p": 36, "Cr 3d": 12, "the rest": 3}, "other_spins_edge_below_the_valence_band_top_eV": 0.02, "other_spins_edge_above_the_conduction_band_bottom_eV": 0.14, "top_and_bottom_have_opposite_spins": true}, "ground_state": {"method": "r²SCAN+U", "program": "our DFT code", "energy_above_hull_meV_per_atom": 0, "magnetic_order": "ferromagnetic", "kind_of_order_is_decided_in_this_method": false}, "notes_on_the_results": {"notes": ["The highest energy at which Cs 5p holds most of the states is −5.23 eV, and the next band begins 1.10 eV above that.", "The remaining notes are on the crystal's structure and ground state.", "The magnetic order is undecided, since the lowest states are too close to rank with confidence.", "The gap depends on the order: in r²SCAN+U and on the same k-points, another state, with opposed spins and no net moment, has a gap that is 0.06 eV wider."]}, "run_times": {"this_property": ["Our DFT code, r²SCAN+U single point with density of states (69 atoms, 3×3×3 k-mesh, 6×6×6 k-mesh for the density of states, spin-polarised): 13 min on 16 vCPUs (AMD EPYC)."]}}